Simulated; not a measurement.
{"formula": "Eu(NO3)3", "space_group": "P2_1/c", "property": "orbital make-up of the electronic states", "method": {"name": "r²SCAN+rVV10, with Löwdin's projections of the states", "program": "our DFT code", "known_error": "In our tests on 61 crystals, our DFT code and VASP agreed within 0.05 eV on a centre and 1 point on a share nine times in ten, but another choice of orbitals often changes a share by 10 to 60% of itself, and typically moves a centre by 0.1 eV, or by 0.3 for an early metal's d and 0.7 for a metal's p."}, "notes": ["Our DFT code projects the states on free atoms' orbitals, made orthogonal by Löwdin's method, and our own script averages over energy, so counts and shares are approximate.", "A shell's centre is the mean energy of the middle 80% of its filled states, over all its element's atoms, and its marks are the means around their 10% and 90% points. Its count includes its share of the bonds, so a formally empty shell has one too.", "What a shell has below the lowest energy that is counted, as in the 2s bands of N, O and F, is left out, so its count can be short.", "Energies are from the valence-band top, and states are counted down to −12 eV. A shell may have gaps between its marks, so its centre is a mean and needn't be a level. Weight in a distant band can pull a mark far out, and the centre too.", "The shares of the highest filled and the lowest empty state are means over any states that are degenerate with them. Those within 0.3 eV can differ, since a flatter band nearby can outweigh that state.", "The rest of the states lies in shells that aren't named, such as most elements' outer s, or in no orbital, as between the atoms. Most metals' empty p shells aren't projected on, so their neighbours' counts and shares take in part of that weight.", "The d shell of Eu is wide enough to take in part of the neighbours' states, so its weight in the filled states can be too high.", "These states are calculated without spin–orbit coupling, which would split Eu 4f.", "The remaining notes are on the crystal's structure and ground state.", "r²SCAN puts Eu's filled 4f levels too high, which narrows the gap of a compound of divalent Eu or closes it, and its volume can be 5% too small. It also binds trivalent Eu too weakly, by about 0.6 eV for each Eu atom beyond its usual error, in our test against measurement.", "Beside the open 4f shell of trivalent Ce, Eu or Yb, the gap in r²SCAN+rVV10 usually opens at the 4f levels, and was 4 to 8 times too narrow in our tests on five oxides.", "r²SCAN+rVV10 can choose the wrong magnetic order, or give one to a crystal that really has none."], "caution": "The crystal's structure or ground state is in some doubt; see the notes after the results.", "values": {"filled_shells": {"Eu 5d": {"electrons_per_atom": 1.1, "centre_eV": -4.9, "lower_mark_eV": -9.5, "upper_mark_eV": -1.1}, "Eu 4f": {"electrons_per_atom": 6.2, "centre_eV": -0.99, "lower_mark_eV": -1.9, "upper_mark_eV": -0.4}, "N 2p": {"electrons_per_atom": 1.8, "centre_eV": -7.9, "lower_mark_eV": -8.4, "upper_mark_eV": -7.4}, "O 2p": {"electrons_per_atom": 4.4, "centre_eV": -3.33, "lower_mark_eV": -8.4, "upper_mark_eV": -0.9}}, "shares_within_0.3_eV_of_the_valence_band_top_percent": {"O 2p": 61, "Eu 4f": 36, "Eu 5d": 2, "the rest": 1}, "shares_within_0.3_eV_of_the_conduction_band_bottom_percent": {"Eu 4f": 79, "O 2p": 19, "the rest": 1}, "shares_of_the_highest_filled_state_percent": {"O 2p": 65, "Eu 4f": 32, "Eu 5d": 1, "the rest": 1}, "shares_of_the_lowest_empty_state_percent": {"Eu 4f": 87, "O 2p": 12, "Eu 5d": 1, "the rest": 1}, "other_spins_edge_below_the_valence_band_top_eV": 0.32, "other_spins_edge_above_the_conduction_band_bottom_eV": 3.25, "top_and_bottom_have_opposite_spins": false}, "structure": {"cell": {"a": 10.928, "b": 6.226, "c": 9.785, "beta": 93.58}, "sites": [["Eu", "4e", 0.2403, 0.179, 0.2119], ["N", "4e", 0.0054, 0.1171, 0.6668], ["N", "4e", 0.2915, 0.7267, 0.1933], ["N", "4e", 0.3835, 0.2121, 0.9687], ["O", "4e", 0.0438, 0.2463, 0.581], ["O", "4e", 0.0767, 0.0712, 0.7694], ["O", "4e", 0.098, 0.5385, 0.8485], ["O", "4e", 0.2207, 0.6841, 0.6044], ["O", "4e", 0.2652, 0.2244, 0.9589], ["O", "4e", 0.3179, 0.5332, 0.1837], ["O", "4e", 0.3368, 0.6636, 0.7908], ["O", "4e", 0.4328, 0.1536, 0.0794], ["O", "4e", 0.439, 0.2392, 0.3676]], "relaxed_in": "r²SCAN+rVV10", "starting_structure": "a calculated one from the Materials Project"}, "ground_state": {"method": "r²SCAN+rVV10", "program": "our DFT code", "energy_above_hull_meV_per_atom": 0, "magnetic_order": "ferromagnetic", "kind_of_order_is_decided_in_this_method": false}, "notes_on_the_results": {"notes": ["The remaining notes are on the crystal's structure and ground state.", "Its Eu has a moment of about 6 μB, which marks it as trivalent, or nearly so. The real trivalent ion has no moment in its ground state, since its orbital moment, which is left out here, cancels its spin. r²SCAN+rVV10 also puts its one empty majority-spin 4f level at or just above the Fermi level, which closes any real gap or makes it far too narrow.", "The magnetic order is undecided, since the lowest states are too close to rank with confidence."]}, "run_times": {"this_property": ["Our DFT code, r²SCAN+rVV10 single point with density of states (52 atoms, 45 k-points, 270-point k-mesh for the density of states, spin-polarised): 5.7 min on 16 vCPUs (AMD EPYC)."]}}